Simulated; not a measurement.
{"formula": "PbTaF7", "space_group": "P2_1/m", "property": "effective masses", "method": {"name": "r²SCAN without spin–orbit coupling or phonons, as the bare bands' conductivity masses, averaged over each edge's carriers at 300 K", "program": "The DFT code and BoltzTraP2 26.3.1"}, "notes": ["A carrier's mass is the harmonic mean over directions.", "The distance to the next band is the least at one k-point, among the states within 0.1 eV of the edge.", "Spin–orbit coupling on its heavy atoms can change the masses markedly.", "Coordinates of k are in the reciprocal axes of the conventional cell.", "The remaining notes are on the crystal's structure and ground state.", "The gap of a halide in r²SCAN is typically 25 to 35% too narrow, by our tests.", "With spin–orbit coupling a gap in r²SCAN is usually too narrow, so it needn't be nearer the real one than the gap without."], "caution": "Some of these results are doubtful; see the notes after them.", "structure": {"cell": {"a": 4.9, "b": 7.32, "c": 6.79, "beta": 93.92}, "sites": [["Pb", "2e", 0.0147, 0.25, 0.3187], ["Ta", "2e", 0.4639, 0.25, 0.7841], ["F", "2e", 0.1614, 0.25, 0.9488], ["F", "2e", 0.5937, 0.25, 0.5118], ["F", "2e", 0.6381, 0.25, 0.0543], ["F", "4f", 0.1969, 0.0774, 0.6403], ["F", "4f", 0.3264, 0.5303, 0.2097]], "relaxed_in": "r²SCAN", "starting_structure": "a calculated one from the Materials Project"}, "values": {"electron_mass_mₑ": 5.3, "electron_masses_by_direction_mₑ": {"at 2° from [10−1]": 2.4, "along b": 11, "at 16° from [101]": 17}, "electron_density_of_states_mass_mₑ": 9.1, "effective_density_of_conduction_states_at_300_K_per_cm3": 6.9e+20, "conduction_bottom_at": "zone-boundary point k = (0.5, 0, −0.5)", "distance_to_the_next_conduction_band_eV": 0.0, "hole_mass_mₑ": 2.7, "hole_masses_by_direction_mₑ": {"at 4° from [10−1]": 1.5, "at 23° from [101]": 3.8, "along b": 5.8}, "hole_density_of_states_mass_mₑ": 4.4, "effective_density_of_valence_states_at_300_K_per_cm3": 2.3e+20, "valence_top_at": "zone-boundary point k = (0, 0, 0.5)", "distance_to_the_next_valence_band_eV": 0.03}, "ground_state": {"method": "r²SCAN", "program": "dft", "energy_above_hull_meV_per_atom": 0, "magnetic_order": "none"}, "notes_on_the_results": {"notes": ["HSE06 puts the valence top near k = (0, 0.29, 0.5), so the holes' masses may differ from these."], "on_the_method": {"known_error": "We have no test on bands as narrow as its electrons', whose masses depend strongly on the functional, and whose real carriers often hop as small polarons."}}, "run_times": {"this_property": ["r²SCAN single point with band energies, 6 runs (18 atoms, 40 k-points): from 8 s (bands at 72 k-points) to 17 s (bands at 320 k-points) on 16 vCPUs (AMD EPYC), summing to 80 s.", "r²SCAN single point with band energies (18 atoms, 40 k-points, bands at 2 k-points): 10 s on 4 vCPUs (AMD EPYC).", "BoltzTraP2, band interpolation and Boltzmann transport (18 atoms, 6 bands, 693 irreducible k-points): 38 s on 4 vCPUs (AMD EPYC).", "Together these used 25 vCPU-minutes."]}}